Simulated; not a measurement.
{"formula": "K2InP2S7", "space_group": "C2/m", "property": "lattice thermal conductivity", "of": {"temperature_K": 600}, "method": {"name": "the phonons' Boltzmann equation by relaxation times, with three-phonon and isotope scattering, and wave-like tunnelling between branches, on forces from r²SCAN+rVV10", "program": "The DFT code and phono3py 4.13, with our own scripts for the force constants", "known_error": "In our tests near 300 K, some in PBEsol, crystals that were too anharmonic for this method or had imaginary modes came out at 0.3 to 4 times the measured value."}, "notes": ["An element's sites are numbered in the order in which the structure lists them.", "Wavevectors q are in the reciprocal axes of the conventional cell.", "The remaining notes are on the crystal's structure and ground state.", "The gap in r²SCAN+rVV10 is typically 20 to 30% too narrow, by our tests."], "caution": "Some of these results are doubtful; see the notes after them.", "structure": {"cell": {"a": 14.069, "b": 10.632, "c": 8.605, "beta": 109.15}, "sites": [["K", "8j", 0.1713, 0.2157, 0.6592], ["In", "4g", 0, 0.3116, 0], ["P", "4i", 0.0625, 0, 0.9419], ["P", "4i", 0.3893, 0, 0.6801], ["S", "4i", 0.006, 0, 0.6989], ["S", "4i", 0.267, 0, 0.4805], ["S", "4i", 0.3575, 0, 0.9032], ["S", "8j", 0.029, 0.3378, 0.3077], ["S", "8j", 0.1467, 0.1563, 0.0374]], "relaxed_in": "r²SCAN+rVV10", "starting_structure": "a measured one from the Crystallography Open Database"}, "values": {"conductivity_W_per_m_K": null}, "ground_state": {"method": "r²SCAN+rVV10", "program": "dft", "energy_above_hull_meV_per_atom": 0, "magnetic_order": "none"}, "notes_on_the_results": {"notes": ["The conductivity isn't settled, since the fitted force constants give imaginary phonons, among them one of 8i cm⁻¹ at q = (0, 0, 1/4) (in the Brillouin zone of C2/m), moving the atoms mostly along b, with 51% of its kinetic energy on S (21% on S4 and 12% on S5), 22% on In, 17% on K and 10% on P, which may be the fit's error or a real instability.", "With the imaginary modes simply left out, phono3py gives 0.43 W/(m K) at 600 K, as a mean over directions, with principal values from 0.38 to 0.50. That is by relaxation times and tunnelling, and without four-phonon scattering. It may be far off, and counts as no value. In our test in DFT, five real crystals with modes of up to 110i cm⁻¹ came out at 0.3 to 1.9 times their measured conductivities.", "Its harmonic spectrum, by frozen waves, leaves it unsettled whether any mode is imaginary. The lowest came out at 6i cm⁻¹ at q = (0, 0, 1/4)."]}, "run_times": {"this_property": ["Drawing of randomly displaced supercells: 3 s on 4 vCPUs (AMD EPYC).", "r²SCAN+rVV10 single point, 74 runs: from 7 s (72 atoms, 4 k-points) to 64 s (120 atoms, 12 k-points) on 16 vCPUs, summing to 23 min.", "r²SCAN DFPT permittivity and Born charges with their ground state (24 atoms, 30 k-points, further k-points of its own for the field's response): 32 s on 16 vCPUs (AMD EPYC).", "phono3py, harmonic phonons, after a fit of force constants to given forces (24 atoms, 210 q-points): 2.8 min on 16 vCPUs (Intel Xeon).", "phono3py, phonon Boltzmann transport by relaxation times with three-phonon scattering, after a fit of force constants to given forces (24 atoms, 210 q-points): 4.1 min on 16 vCPUs (Intel Xeon).", "Together these used 8.0 vCPU-hours."]}}